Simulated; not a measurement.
{"series": "Ions by the loss of C6H6 from M(C6H6), in the gas", "what_changes": "the central atom, M", "about": "These values are gathered from the members' own records, and the series may have further members that aren't given here. A pair of members is compared in the methods that have both. The methods disagree on it if two put it in opposite orders, each by more than any stated margin, and it's otherwise too close to tell if one is within that margin. Signs are counted likewise. A percentage is null where the mean size is within the margin. Agreement between methods doesn't show that they're right.", "quantities": [{"quantity": "the threshold at 0 K of dissociative ionisation, in eV", "methods_and_checks": ["A threshold is the least energy that an electron has to bring for the parts at rest, with no barrier or resonance calculated, and a negative one means that the step gives out energy. Single points in PySCF, in a triple-zeta basis with diffuse functions (quadruple zeta for CCSD(T)), on ωB97X-D3(BJ) structures, with a shared spin–orbit shift and, unless the value is vertical, zero-point energy. A member may never have been made. Each ion has the lowest form that any start reached. Other isomers weren't searched for, and may lie lower. The check that follows covers only the members that are marked as within it. On 16 measured thresholds of dissociative ionisation (of halomethanes, three hydrides and three carbonyls), ωB97M-V is off by a mean of 0.25 eV (2.1%), which passes the limit of 3% that was set beforehand, as do its trends."], "members": [{"member": "e⁻ + Cr(C6H6) → Cr⁺ + C6H6 + 2 e⁻", "ωB97M-V": 6.82, "PBE0-D3(BJ)": 7.26, "r²SCAN-D4": 7.63, "B2GP-PLYP-D3(BJ)": 7.02, "CCSD(T)": 7.09}, {"member": "e⁻ + Mo(C6H6) → Mo⁺ + C6H6 + 2 e⁻", "note": "CCSD(T) is unsure, since its triples move it by 0.94 eV for this value.", "ωB97M-V": 8.09, "PBE0-D3(BJ)": 8.13, "r²SCAN-D4": 8.17, "B2GP-PLYP-D3(BJ)": 8.52, "CCSD(T)": 8.39}, {"member": "e⁻ + W(C6H6) → W⁺ + C6H6 + 2 e⁻", "note": "CCSD(T) is unsure, since its triples move it by 0.79 eV for this value. The singlet of W(C6H6) lies too close to its triplet to be sure of its spin.", "ωB97M-V": 9.52, "PBE0-D3(BJ)": 9.75, "r²SCAN-D4": 9.7, "B2GP-PLYP-D3(BJ)": 10.01, "CCSD(T)": 9.78}, {"member": "e⁻ + Fe(C6H6) → Fe⁺ + C6H6 + 2 e⁻", "note": "The methods disagree on the spin of Fe⁺: the quartet is lower in ωB97M-V, by up to 0.13 eV. The relaxed Fe⁺ is taken as the sextet in every method. CCSD(T) is unsure, since its triples move it by 1.10 eV for this value. Its own record has more doubts.", "ωB97M-V": 8.36, "PBE0-D3(BJ)": 8.13, "r²SCAN-D4": 8.95, "B2GP-PLYP-D3(BJ)": 7.98, "CCSD(T)": 8.69}, {"member": "e⁻ + Ru(C6H6) → Ru⁺ + C6H6 + 2 e⁻", "note": "ωB97M-V is 0.48 eV from CCSD(T) for this value, so the main value is unsure. CCSD(T) is unsure, since its triples move it by 0.85 eV for this value. Its own record has more doubts.", "ωB97M-V": 8.79, "PBE0-D3(BJ)": 9.08, "r²SCAN-D4": 9.41, "B2GP-PLYP-D3(BJ)": 9.24, "CCSD(T)": 9.26}], "agreement": {"margin": 0.05, "all methods": {"on_each_member's_sign": {"agree": 5, "disagree": 0}, "on_each_pair's_order": {"agree": 9, "disagree": 1}}, "PBE0-D3(BJ) against ωB97M-V": {"on_each_member's_sign": {"agree": 5, "disagree": 0}, "on_each_pair's_order": {"agree": 9, "disagree": 0, "too_close_to_tell": 1}, "mean_difference": 0.154, "mean_absolute_difference_as_percent_of_the_mean_size": 3.0, "mean_absolute_difference_in_changes_between_members_as_percent_of_their_mean_size": 26.1}, "r²SCAN-D4 against ωB97M-V": {"on_each_member's_sign": {"agree": 5, "disagree": 0}, "on_each_pair's_order": {"agree": 10, "disagree": 0}, "mean_difference": 0.456, "mean_absolute_difference_as_percent_of_the_mean_size": 5.5, "mean_absolute_difference_in_changes_between_members_as_percent_of_their_mean_size": 31.1}, "B2GP-PLYP-D3(BJ) against ωB97M-V": {"on_each_member's_sign": {"agree": 5, "disagree": 0}, "on_each_pair's_order": {"agree": 9, "disagree": 1}, "mean_difference": 0.238, "mean_absolute_difference_as_percent_of_the_mean_size": 4.7, "mean_absolute_difference_in_changes_between_members_as_percent_of_their_mean_size": 32.6}, "CCSD(T) against ωB97M-V": {"on_each_member's_sign": {"agree": 5, "disagree": 0}, "on_each_pair's_order": {"agree": 10, "disagree": 0}, "mean_difference": 0.326, "mean_absolute_difference_as_percent_of_the_mean_size": 3.9, "mean_absolute_difference_in_changes_between_members_as_percent_of_their_mean_size": 7.9}}}, {"quantity": "the threshold at 0 K of dissociative attachment, with the electron on what remains, in eV", "methods_and_checks": ["A threshold is the least energy that an electron has to bring for the parts at rest, with no barrier or resonance calculated, and a negative one means that the step gives out energy. Single points in PySCF, in a triple-zeta basis with diffuse functions (quadruple zeta for CCSD(T)), on ωB97X-D3(BJ) structures, with a shared spin–orbit shift and, unless the value is vertical, zero-point energy. A member may never have been made. Each ion has the lowest form that any start reached. Other isomers weren't searched for, and may lie lower. Thresholds of attachment aren't checked against measurements."], "members": [{"member": "e⁻ + Cr(C6H6) → Cr⁻ + C6H6", "ωB97M-V": -0.51, "PBE0-D3(BJ)": -0.12, "r²SCAN-D4": -0.06, "B2GP-PLYP-D3(BJ)": -0.21, "CCSD(T)": -0.32}, {"member": "e⁻ + Mo(C6H6) → Mo⁻ + C6H6", "note": "CCSD(T) is unsure, since its triples move it by 0.66 eV for this value.", "ωB97M-V": 0.56, "PBE0-D3(BJ)": 0.59, "r²SCAN-D4": 0.37, "B2GP-PLYP-D3(BJ)": 0.99, "CCSD(T)": 0.61}, {"member": "e⁻ + W(C6H6) → W⁻ + C6H6", "note": "The singlet of W(C6H6) lies too close to its triplet to be sure of its spin.", "ωB97M-V": 0.89, "PBE0-D3(BJ)": 1.18, "r²SCAN-D4": 1.08, "B2GP-PLYP-D3(BJ)": 1.48, "CCSD(T)": 1.05}, {"member": "e⁻ + Fe(C6H6) → Fe⁻ + C6H6", "note": "ωB97M-V is 0.71 eV from CCSD(T) for this value, so the main value is unsure. In ωB97M-V, Fe(C6H6) is a mixture of spins (⟨S²⟩ is 2.20, against 2.00 for a pure triplet), and no energy is corrected for that.", "ωB97M-V": 0.18, "PBE0-D3(BJ)": 0.24, "r²SCAN-D4": 0.75, "B2GP-PLYP-D3(BJ)": 0.11, "CCSD(T)": 0.89}, {"member": "e⁻ + Ru(C6H6) → Ru⁻ + C6H6", "note": "One determinant may give only part of the spin–orbit lowering of the free Ru⁻, so thresholds that produce it may be too high.", "ωB97M-V": 0.96, "PBE0-D3(BJ)": 0.99, "r²SCAN-D4": 1.06, "B2GP-PLYP-D3(BJ)": 1.23, "CCSD(T)": 1.02}], "agreement": {"margin": 0.05, "all methods": {"on_each_member's_sign": {"agree": 5, "disagree": 0}, "on_each_pair's_order": {"agree": 8, "disagree": 2}}, "PBE0-D3(BJ) against ωB97M-V": {"on_each_member's_sign": {"agree": 5, "disagree": 0}, "on_each_pair's_order": {"agree": 9, "disagree": 1}, "mean_difference": 0.16, "mean_absolute_difference_as_percent_of_the_mean_size": 25.8, "mean_absolute_difference_in_changes_between_members_as_percent_of_their_mean_size": 26.8}, "r²SCAN-D4 against ωB97M-V": {"on_each_member's_sign": {"agree": 5, "disagree": 0}, "on_each_pair's_order": {"agree": 8, "disagree": 1, "too_close_to_tell": 1}, "mean_difference": 0.224, "mean_absolute_difference_as_percent_of_the_mean_size": 48.4, "mean_absolute_difference_in_changes_between_members_as_percent_of_their_mean_size": 51.2}, "B2GP-PLYP-D3(BJ) against ωB97M-V": {"on_each_member's_sign": {"agree": 5, "disagree": 0}, "on_each_pair's_order": {"agree": 9, "disagree": 1}, "mean_difference": 0.304, "mean_absolute_difference_as_percent_of_the_mean_size": 53.5, "mean_absolute_difference_in_changes_between_members_as_percent_of_their_mean_size": 40.5}, "CCSD(T) against ωB97M-V": {"on_each_member's_sign": {"agree": 5, "disagree": 0}, "on_each_pair's_order": {"agree": 8, "disagree": 1, "too_close_to_tell": 1}, "mean_difference": 0.234, "mean_absolute_difference_as_percent_of_the_mean_size": 37.7, "mean_absolute_difference_in_changes_between_members_as_percent_of_their_mean_size": 39.7}}}]}